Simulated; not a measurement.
{"formula": "ZnCO3", "space_group": "R-3c", "property": "relaxed structure and ground state", "method": {"name": "r²SCAN+D3", "program": "dft", "in_general": "The crystal is relaxed with density functional theory in a plane-wave PAW code, using r²SCAN+D3, with spin. That is r²SCAN, a meta-GGA functional, with the D3(BJ) correction for dispersion forces. DFT starts from a learned potential's guess (PET-MAD or PET-OMat) where that lies near the starting structure, and from the starting structure too where the guess goes far. A few collinear magnetic orders are tried wherever a moment survives, and the relaxation keeps the starting symmetry unless such an order lowers it. All this is at 0 K, for perfectly ordered crystals, without zero-point energy, spin–orbit coupling or a Hubbard U. D3 adds an attraction between pairs of atoms, whose strength goes by their elements and their numbers of neighbours. It is used with Becke–Johnson damping and without its three-body term. D4 has one, but its pair terms differ too, since they depend on charges and have other fitted numbers. In the binding between layers, chains or molecules, that difference outweighed the triples in about half of 38 crystals that we compared. For some elements the pairs' strength can change abruptly with the number of neighbours, which put steps of up to 75 meV per atom in the energies of their measured crystals as we scaled the cells. Such steps turned up with Cr, Mn, Fe, Co, Ni, Ge, Mo, Tc, Ru, Pd, In, Sn, W, Re, Tl and Pb, though seldom with some of them."}, "structure": {"cell": {"a": 4.644, "c": 14.881}, "sites": [["Zn", "6b", 0, 0, 0], ["C", "6a", 0, 0, 0.25], ["O", "18e", 0.2766, 0, 0.25]], "relaxed_in": "r²SCAN+D3", "starting_structure": "a measured one from the Crystallography Open Database", "before_relaxation": {"space_group": "R-3c", "cell": {"a": 4.653, "c": 15.025}, "sites": [["Zn", "6b", 0, 0, 0], ["C", "6a", 0, 0, 0.25], ["O", "18e", 0.2764, 0, 0.25]]}}, "values": {"volume_Å3_per_atom": 9.26, "density_g_per_cm3": 4.5, "formation_energy_eV_per_atom": -1.592, "band_gap_eV": 4.43, "least_direct_gap_eV": 5.35, "magnetic_order": "none"}, "measured": ["Measured at an unlisted temperature: a = 4.653 Å and c = 15.025 Å (American Mineralogist 46, 1283, 1961; COD 9000099). The relaxed volume is 1.3% smaller. In the measured cell, the relaxed fractional coordinates put every atom within 0.01 Å of its measured place."], "notes_on_the_results": {"notes": ["Relaxed ZnCO₃: space group R-3c, 10 atoms in the primitive cell, 9.26 Å³ per atom, 4.50 g/cm³", "Neighbours: Zn has 6 O at 2.10 Å [ZnO₆ octahedron]. C has 3 O at 1.28 Å. O has 1 C at 1.28 Å and 2 Zn at 2.10 Å. The shortest Zn–Zn distance is 3.65 Å.", "Formation energy: −1.592 eV per atom, from hcp Zn (space group P6_3/mmc), graphite (space group P6_3/mmc) and O₂ molecules.", "Magnetism: no moments survive from a start with parallel spins.", "Band gap (r²SCAN+D3): 4.43 eV, indirect, from the zone-boundary point k = (0, 0.5, 1) to a point near k = (0, 0, 1). The least direct gap is 5.35 eV, at a point near k = (0, 0, 0.64). Here k is in the reciprocal axes of the conventional cell."]}, "run_times": {"this_calculation": ["r²SCAN+D3 single point, 2 runs (10 atoms): 4 s (448 k-points) and 7 s (100 k-points, spin-polarised) on 4 vCPUs (AMD EPYC).", "r²SCAN+D3 relaxation (10 atoms, 100 k-points, 4 steps): 7 s on 4 vCPUs (AMD EPYC).", "r²SCAN+D3 single point with band energies, 3 runs (10 atoms, 100 k-points): from 2 s (bands at 18 k-points) to 5 s (bands at 91 k-points) on 4 vCPUs (AMD EPYC), summing to 10 s.", "s-dftd3, D3 dispersion energies at several volumes (10 atoms): 1 s on 4 vCPUs (AMD EPYC).", "Together these used 1.9 vCPU-minutes."]}}